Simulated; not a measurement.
{"formula": "CsHIF7", "space_group": "P-1", "property": "lattice thermal conductivity", "of": {"temperature_K": 600}, "method": {"name": "the phonons' Boltzmann equation with three-phonon, four-phonon and isotope scattering, and wave-like tunnelling between branches, on forces from r²SCAN", "program": "The DFT code, phono3py 4.13 and FourPhonon 1.3, with our own scripts for the force constants", "known_error": "In our tests near 300 K, some in PBEsol, crystals that were too anharmonic for this method or had imaginary modes came out at 0.3 to 4 times the measured value."}, "notes": ["An element's sites are numbered in the order in which the structure lists them.", "Wavevectors q are in the reciprocal axes of the conventional cell.", "The values leave out spin–orbit coupling.", "The remaining notes are on the crystal's structure and ground state.", "The gap of a halide in r²SCAN is typically 25 to 35% too narrow, by our tests.", "With spin–orbit coupling a gap in r²SCAN is usually too narrow, so it needn't be nearer the real one than the gap without."], "caution": "Some of these results are doubtful; see the notes after them.", "values": {"conductivity_W_per_m_K": null}, "structure": {"cell": {"a": 5.324, "b": 8.197, "c": 8.442, "alpha": 108.7, "beta": 106.31, "gamma": 92.14}, "sites": [["Cs", "2i", 0.1556, 0.3307, 0.2264], ["H", "2i", 0.1883, 0.7147, 0.5559], ["I", "2i", 0.3041, 0.1471, 0.7315], ["F", "2i", 0.0583, 0.8469, 0.5317], ["F", "2i", 0.115, 0.3307, 0.8327], ["F", "2i", 0.2264, 0.0367, 0.8886], ["F", "2i", 0.2716, 0.6165, 0.5852], ["F", "2i", 0.41, 0.9895, 0.2913], ["F", "2i", 0.4346, 0.7263, 0.0569], ["F", "2i", 0.4722, 0.3068, 0.6554]], "relaxed_in": "r²SCAN", "starting_structure": "a measured one from the Crystallography Open Database"}, "ground_state": {"method": "r²SCAN", "program": "dft", "energy_above_hull_meV_per_atom": 0, "magnetic_order": "none"}, "notes_on_the_results": {"notes": ["The conductivity isn't settled, since in displacements as large as thermal motion's at 600 K the cubic forces are 32.3% of the harmonic ones, and we trust force constants of the lattice at rest only up to 30%. The fitted force constants give no imaginary phonon.", "Its phonons' widths are on average 55.6% of their frequencies, counting none as over 100%, where we trust this perturbation theory only up to 8%. Without four-phonon scattering, whose calculated rates are unsure once they are so high, the mean width would be 14.0%. The solution itself came to 0.97 W/(m K), as a mean over directions. That and the figures below may be far off, and count as no values. In our tests, crystals that were too anharmonic mostly came out at 0.4 to 0.9 times their measured conductivities, but CuI at 4 times. The force constants were fitted to the forces in 142 randomly displaced supercells, with Born charges found by perturbation theory with r²SCAN.", "By direction, the solution came to 0.83 W/(m K) along a, 1.48 along b and 0.76 along c, and its principal values are 0.54, 0.67 and 1.69. The lowest lies 34° from the normal to a and b.", "The heat capacity is 2.27 MJ/(m³ K). In displacements as large as classical thermal motion's, the cubic forces are 32% of the harmonic ones. The strongest bonds set that figure, which says little of a loosely held atom. Over all the modes, most of which carry little heat, the phonons' widths are on average 55.6% of their frequencies, and would be 14.0% without four-phonon scattering. Four-phonon collisions make 63% of the scattering of those that carry the heat.", "Half of the heat is carried by phonons below 26 cm⁻¹, and nine tenths below 555, in a spectrum that reaches 2673 and whose widest gap runs from 1081 to 2581. Half is carried by free paths of over 0.34 nm, in modes that hold 1.1% of the heat capacity. Half is carried by phonons that are faster than 1.2 km/s, and half by those that live longer than 0.27 ps. These medians follow whichever modes still carry the heat, so more scattering can raise them. Those figures are of the mean over directions. In the worst one, half of the heat is carried by modes that hold 0.86% of the heat capacity, and the carriers' velocities have a median component that way of 0.77 km/s, and their lifetimes a median of 0.20 ps. In the best, those are 0.56%, 0.83 km/s and 0.35 ps.", "By frequency, in steps of 100 cm⁻¹ from zero, the shares of the heat are 67, 3, 6, 3, 1 and 17%, with 2% above 600. By branch, counted from the lowest at each wavevector, the first 6 carry 20, 20, 13, 3, 2 and 1%, and the other 54 together 40%.", "These are the 8 modes with the largest shares of the heat on this mesh of 315 wavevectors, each with its number of equivalent wavevectors, its frequency, speed and lifetime, and their joint share: branch 3 at q = (1/9, 0, 0), ×2, 17 cm⁻¹, 2.2 km/s, 1.3 ps, 3.0%; branch 2 at q = (0, 1/7, 0), ×2, 9 cm⁻¹, 1.6 km/s, 2.6 ps, 2.4%; branch 2 at q = (1/9, 0, 0), ×2, 10 cm⁻¹, 1.4 km/s, 2.5 ps, 2.4%; branch 1 at q = (0, 1/7, 0), ×2, 7 cm⁻¹, 1.2 km/s, 4.1 ps, 2.2%; branch 1 at q = (1/9, 0, −1/5), ×2, 9 cm⁻¹, 1.4 km/s, 2.3 ps, 2.1%; branch 3 at q = (0, 1/7, 0), ×2, 15 cm⁻¹, 2.3 km/s, 0.91 ps, 1.9%; branch 1 at q = (0, 0, 1/5), ×2, 10 cm⁻¹, 1.1 km/s, 3.0 ps, 1.8%; branch 3 at q = (1/9, −1/7, 0), ×2, 22 cm⁻¹, 2.3 km/s, 0.74 ps, 1.6%. The modes nearest Γ also stand for the longer waves that the mesh misses, so their shares, and those of the lowest frequencies, depend on the mesh. The four-phonon rates are sampled at random, so the lifetime and share of a mode that is scattered mostly that way can be far off.", "It would be 11% higher without four-phonon scattering, the same with one isotope of each element, and the same by relaxation times. Tunnelling between modes gives 97% of it, or 0.94 W/(m K), which is left out of the shares of the heat above. In grains of 100 nm, whose walls scatter every phonon, it is 0.97 W/(m K), or 100% as much. That includes 0.94 W/(m K) of tunnelling, which was calculated again with the walls' scattering added to the modes' widths. Of the heat in those grains, tunnelling aside, half is carried below 26 cm⁻¹ and nine tenths below 555, and the lowest three branches carry 53%. With tunnelling, the conductivity within such a grain is 0.83 W/(m K) along a, 1.48 along b and 0.76 along c. Tunnelling isn't calculated again for the mean values without four-phonon scattering and with one isotope of each element, but is held at 0.94 W/(m K).", "By the fitted force constants, the lowest optical mode at Γ is 31 cm⁻¹, with 50% of its kinetic energy on F (16% on F6) and 42% on I; and the lowest mode of the waves that double the cell, at q = (0, 0, 1/2), is 18 cm⁻¹, with 35% of its kinetic energy on I, 34% on F and 30% on Cs. Under 40 cm⁻¹ the fit can be off by tens of cm⁻¹, and can hide a weak instability. A mode can be low because its atoms are heavy, so these shares needn't show which atom is held most loosely.", "At 600 K its phonons are strongly damped. Heat then also shifts their frequencies, which is left out, and can change the value by a third or more. The widths and the four-phonon share may be too high, and the conductivity too low, since the crystal has stiff bonds, with phonons up to 2673 cm⁻¹, and where such bonds swing, as in a molecular ion, this method can overstate four-phonon scattering. Hydrogen's zero-point motion is large, and its effect on the force constants is left out. In our test, r²SCAN gave LiH 1.5 times its measured conductivity, and NaH 3 times a pressed pellet's.", "A separate calculation of its harmonic spectrum, by frozen waves, found no imaginary mode at its own wavevectors."]}, "run_times": {"this_property": ["Drawing of randomly displaced supercells: 3 s on 4 vCPUs (AMD EPYC).", "r²SCAN single point, 120 runs: from 5 s (60 atoms, 6 k-points) to 60 s (100 atoms, 6 k-points) on 16 vCPUs, summing to 30 min.", "r²SCAN single point, 26 runs: from 11 s to 14 s (both of those: 60 atoms, 4 k-points) on 4 vCPUs (AMD EPYC), summing to 5.4 min.", "r²SCAN DFPT permittivity and Born charges with their ground state (20 atoms, 36 k-points, further k-points of its own for the field's response): 25 s on 16 vCPUs (Intel Xeon).", "phono3py and FourPhonon, phonon Boltzmann transport with three-phonon scattering and randomly sampled four-phonon processes, after a fit of force constants to given forces (20 atoms, 315 three-phonon q-points): 20 min on 16 vCPUs (AMD EPYC).", "Together these used 14 vCPU-hours."]}}